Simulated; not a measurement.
{"formula": "Sc3C", "space_group": "R-3m", "property": "surface energy and work function", "of": {"face": "(1 0 -1 1)", "terminations": ["Sc, with Sc at 0.62 Å and C at 1.43 Å beneath it as cut", "Sc, with C at 0.81 Å beneath it as cut"]}, "method": {"name": "r²SCAN on a slab", "program": "dft", "known_error": "In our r²SCAN tests on four faces of Fe and Ni, work functions were 0.25 to 1.0 eV too low, and Fe's mean surface energy matched measurement; other magnets' are untested."}, "notes": ["The slab was started in the crystal's magnetic order, and no other was tried at the face.", "The surface stress is rough: in our test on one face of a metal, it went from 0.8 to 1.9 N/m with the mesh and the thickness.", "The moments are sizes, for each element's outermost atoms, however deep those lie. Each is within a sphere whose radius is about 0.4 of its atom's shortest bond, so a change in that bond at the face changes the value by that alone.", "The cut breaks 39.3 Sc–Sc (3.11 to 3.53 Å) and 7.1 Sc–C (2.28 Å) bonds per nm², for the two new faces together.", "The slab's two sides differ, so its energy and stress are their means, and any pair of numbers is in the order of the terminations.", "The slab is bare and stoichiometric. A learned potential (PET-OMat) chose its cut and starting positions, from which r²SCAN relaxed it, with its middle held. A reconstruction may have been missed, and no other thickness was tried.", "The remaining notes are on the crystal's structure and ground state.", "r²SCAN can give a metal moments that are too large, or that the real one lacks, and can choose the wrong order."], "structure": {"cell": {"a": 3.321, "c": 25.114}, "sites": [["Sc", "3a", 0, 0, 0], ["Sc", "6c", 0, 0, 0.2155], ["C", "3b", 0, 0, 0.5]], "relaxed_in": "r²SCAN", "starting_structure": "a calculated one from the Alexandria database", "slab": {"atoms": 32, "thickness_A": 11.4, "surface_cell": {"a": 3.32, "b": 16.85, "gamma": 90.0}}}, "values": {"mean_surface_energy_J_per_m2": 1.42, "work_function_eV": [3.1, 2.77], "mean_tensile_surface_stress_averaged_over_directions_N_per_m": 0.9, "outer_atoms_move_out_from_slab_middle_A": [{"Sc": -0.36}, {"Sc": -0.23}], "moment_within_spheres_of_topmost_atoms_μB": [{"Sc": 0.64}, {"Sc": 0.16}], "their_moment_within_spheres_in_the_crystal_μB": [{"Sc": 0.67}, {"Sc": 0.04}]}, "ground_state": {"method": "r²SCAN", "program": "dft", "energy_above_hull_meV_per_atom": 78, "magnetic_order": "antiferromagnetic"}, "notes_on_the_results": {"notes": ["Another cut of this face gives 1.4 J/m²."]}, "run_times": {"this_property": ["The learned potential PET-OMat, first guess at the structure, which DFT may not use (8 atoms): 7 s on 4 vCPUs (AMD EPYC).", "The learned potential PET-OMat, screening and relaxations of candidate slabs, 3 runs (at most 96 atoms): from 56 s (1 face) to 2.9 min (13 faces) on 16 vCPUs (AMD EPYC), summing to 4.9 min.", "r²SCAN relaxation in a fixed cell, 7 runs (spin-polarised, cell with vacuum): from 20 s (8 atoms, 121 k-points, 5 steps) to 3.6 min (32 atoms, 33 k-points, 7 steps) on 16 vCPUs, summing to 14 min.", "r²SCAN single point (8 atoms, 289 k-points, spin-polarised, cell with vacuum): 90 s on 4 vCPUs (Intel Xeon).", "r²SCAN single point, 8 runs (spin-polarised): from 41 s (8 atoms, 1,564 k-points) to 3.7 min (16 atoms, 680 k-points) on 16 vCPUs, summing to 16 min.", "Together these used 9.2 vCPU-hours.", "These runs were for 5 cuts of its faces together."]}}